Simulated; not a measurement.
{"formula": "Sr6Ag2O", "space_group": "P2_1/c", "property": "relaxed structure and formation energy", "method": {"name": "r²SCAN", "program": "dft", "known_error": "On alloys and other crystals with few anions or none in our tests, it missed measured formation enthalpies by 0.05 eV per atom and volumes by 1.5% on average. Its competing phases and elements may have used any of our builds. Put on one zero, their energies agreed within 0.13 meV per atom in nine of ten, but about one magnetic run in fifty ended in another state."}, "notes": ["A learned potential took the relaxation's first steps, and DFT finished it. No distortion of lower symmetry was looked for, except any that an order of spins or orbitals brings, so the crystal may be unstable against one.", "In our tests the cohesive energies of 22 transition metals missed by 0.4 eV per atom on average, and a compound carries its elements' errors in proportion.", "The states at the Fermi level are averaged over about 0.1 eV.", "A label such as Sr1 counts that element's sites, in the structure's order.", "The formation energy is relative to fcc Sr (ferromagnetic in r²SCAN, unlike the real metal; the moments lower that metal by about 8 meV per Sr atom), fcc Ag and O₂ molecules."], "structure": {"cell": {"a": 7.288, "b": 8.162, "c": 12.523, "beta": 123.59}, "sites": [["Sr", "4e", 0.1196, 0.0287, 0.2353], ["Sr", "4e", 0.2154, 0.7029, 0.0574], ["Sr", "4e", 0.3554, 0.1666, 0.0537], ["Ag", "4e", 0.2923, 0.1023, 0.7524], ["O", "2a", 0, 0, 0]], "relaxed_in": "r²SCAN", "before_relaxation": {"source": "a calculated one from the Alexandria database", "space_group": "P2_1/c", "cell": {"a": 7.295, "b": 8.216, "c": 12.588, "beta": 123.58}, "sites": [["Sr", "4e", 0.1205, 0.0277, 0.2356], ["Sr", "4e", 0.2151, 0.7009, 0.0567], ["Sr", "4e", 0.3585, 0.1676, 0.0534], ["Ag", "4e", 0.2933, 0.1036, 0.7516], ["O", "2a", 0, 0, 0]]}}, "values": {"formation_energy_eV_per_atom": -0.736, "cohesive_energy_eV_per_atom": 2.89, "band_gap_eV": 0.0, "states_at_fermi_level_per_eV_per_atom": 0.55, "unenhanced_sommerfeld_coefficient_mJ_per_K2_per_mol_of_atoms": 1.31, "density_g_per_cm3": 4.05, "volume_Å3_per_atom": 34.48, "magnetic_order": "antiferromagnetic", "kind_of_order_is_decided_in_this_method": false, "net_moment_μB_per_formula_unit": 0.0, "dimensions_of_bonding": 3, "is_polar": false, "nearest_neighbours_Å": {"Sr–O": 2.58, "Sr–Ag": 3.22}, "neighbours": {"Sr1": "1 O at 2.58 Å and 2 Ag at 3.22 and 3.27 Å", "Sr2": "1 O at 2.76 Å and 3 Ag (1 at 3.31, 1 at 3.41 and 1 at 3.68 Å)", "Sr3": "1 O at 2.66 Å and 3 Ag (1 at 3.23, 1 at 3.35 and 1 at 3.58 Å)", "Ag": "8 Sr at 3.22 to 3.68 Å", "O": "6 Sr (2 at 2.58, 2 at 2.66 and 2 at 2.76 Å) [OSr₆ octahedron]"}, "shortest_distances_of_other_pairs_Å": {"Sr–Sr": 3.7}, "energy_above_hull_meV_per_atom": null}, "notes_on_the_results": {"notes": ["Relaxing this order promised next to no gain, so its structure is the one that was relaxed without spin.", "The energy above the hull has no value, since the competing phases weren't searched for spins that no one atom holds, which could lower them too. Nor were the elements, so the formation energy may be too low.", "The magnetic order is undecided, since the lowest states are too close to rank with confidence. The spin density's absolute value adds up to 1.27 μB per formula unit, and the moments within atomic spheres, without their signs, to 0.04. Before it's relaxed, this state lies 3.6 meV per atom below the one without spin, and 3.5 on a finer k-mesh. Another pattern of the spins is too close in energy to rank, so the pattern is in doubt, and with it the bands near the Fermi level. DFT often gives a metal weak moments that the real one lacks, so this one's may not be real.", "The lowest ferrimagnetic state lies 0.5 meV per atom above this one, with the full k-points and before either is relaxed."]}, "run_times": {"relaxation_and_ground_state": ["The learned potential PET-MAD, first guess at the structure, which DFT may not use (18 atoms): 14 s on 4 vCPUs (AMD EPYC).", "r²SCAN single point, 4 runs (18 atoms): from 11 s (60 k-points, light settings) to 71 s (24 k-points, spin-polarised) on 16 vCPUs (Intel Xeon), summing to 2.4 min.", "r²SCAN relaxation (18 atoms, 72 k-points, 4 steps): 52 s on 16 vCPUs (Intel Xeon).", "r²SCAN single point, 24 runs: from 12 s (18 atoms, 32 k-points, light settings) to 15 min (36 atoms, 16 k-points, spin-polarised, light settings) on 4 vCPUs (Intel Xeon), summing to 2.4 h.", "r²SCAN single point, 5 runs (spin-polarised): from 3.4 min (18 atoms, 350 k-points) to 21 min (36 atoms, 84 k-points) on 16 vCPUs (Intel Xeon), summing to 67 min.", "r²SCAN single point with band energies (36 atoms, 84 k-points, bands at 124 k-points, spin-polarised): 8.8 min on 16 vCPUs (Intel Xeon).", "Together these used 31 vCPU-hours."]}}